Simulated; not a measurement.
{"material": "amorphous SiO₂/largely crystalline HfO₂ with an oxide layer of 75% Ti and 25% Ga", "family": "dipole layers between amorphous silica and largely crystalline hafnia", "design": {"dopant": "Ga", "codopant": "Ti", "share": 75}, "added_cations_1e14_per_cm2": {"Ga": 1.81, "Ti": 5.44}, "method": "Learned potentials made this structure. NEP89 quenched the two films, and PET-MAD relaxed them, and then, with every mass set to 25 u, melted the middle of the stack at 5000 K, held it at 3200 K for 4.5 ps, cooled it to 1400 K in 9 ps and then to 100 K, and relaxed it. r²SCAN at 500 eV (PAW, Γ point, dipole correction) then relaxed it for up to 12 steps, towards 0.12 eV/Å. Atoms tagged 0 stayed where the potentials put them, and those tagged 2 moved as one body. The undoped stacks' and crystalline oxides' values were calculated beforehand in the DFT code, with the same PAW files. A threshold shift is the vacuum step of a blank, which is the same stack with a layer of HfO₂, less this stack's.", "check_against_measurements": "This method missed its check: for six elements, differences between mean shifts were 0.32 V off, where 0.25 was allowed and predicting no change gives 0.44. That supports a large change's direction, and not its size. The other quantities are unchecked. No measured shift was compared for Ga. Measured with Ti alone, in other stacks: about +0.25 V for 1 nm of its oxide (Maeng et al., Applied Physics Letters 96, 082905, 2010).", "limits": "There is no silicon channel, gate metal or fixed charge, and the layer was put at the interface by hand. The potentials have no explicit long-range electrostatics. PET-MAD's energies favour large dipoles more than r²SCAN's do, so it probably exaggerates differences between layers. The slab's free faces can set its gap. The melt's height is fixed by an assumed volume for each oxide, which the added thickness mostly repeats.", "note": "This is one small glass. Its step scatters from glass to glass by 0.6 to 1.2 V, depending on the layer, so only the mean of many is a prediction. A state's shares are as the DFT code divides it among the atoms, and another division would give other shares.", "zero_of_the_shifts": "The blank only adds HfO₂ to HfO₂, which should shift nothing, yet its vacuum step lies 0.26 ± 0.05 V from that of the stack with no layer, for an unknown cause. So the zero of these shifts is unsure by about that much, and those from the blank were mostly more negative than the measured ones.", "threshold_shift_of_all_cells_V": {"mean": 0.003, "standard_error": 0.065, "cells": 126, "mean_from_the_stack_with_no_layer": 0.259}, "r2SCAN": {"vacuum_step_hafnia_less_silica_eV": -2.826, "slab_gap_eV": 3.345, "highest_filled_state_shares": {"O": 0.96, "Si": 0.03, "Hf": 0.0, "Ti": 0.0, "Ga": 0.0}, "lowest_empty_state_shares": {"O": 0.21, "Si": 0.0, "Hf": 0.04, "Ti": 0.75, "Ga": 0.0}, "threshold_shift_V": 0.902, "largest_force_left_eV_per_angstrom": 4.794, "dopants": {"Ga": {"effective_coordination_number": 3.82, "oxygen_bond_angstrom": 1.825, "share_of_its_oxygens_on_Si": 0.5, "share_of_its_oxygens_on_Hf": 0.25}, "Ti": {"effective_coordination_number": 4.14, "oxygen_bond_angstrom": 1.852, "share_of_its_oxygens_on_Si": 0.2, "share_of_its_oxygens_on_Hf": 0.5}}, "Si_O_Si_bridges": 44, "oxygens_on_one_Si": 8, "O_O_bonds": 0}, "structure_from_the_learned_potentials": {"cell_angstrom": [10.5, 10.5, 29.0], "elements": "O O O O O Si O Si O O O O Si O Si O Si O Si O O O O Si O Si Si Si O Si O O O Si O Si Si O Si Si O O Si O O Si O Si O O O O O O O Si Si O O O O Si O O O O O O Si O O Si O O O O Hf O Hf Hf Hf Hf O O O O O O O Hf O O O O O O Hf O Hf Hf O O O O O O Hf O O O O Hf O Hf O O O Hf O Hf O O O O Hf O O O O O Hf Hf Hf O O Hf Hf O O Hf O Hf Hf Hf O Ti O O O O O O O O O O Ga Ti Ti Ti O Ti O O Ti Ga O", "tags": "11101000101010011001111111101001000111111101001000110011101000000100001011211122222121222121112122121111212211212121222222112212221211111211211211111111111111111111111", "positions_angstrom": [[4.376, 1.271, 13.569], [2.74, 7.577, 9.919], [6.382, 5.068, 11.462], [7.817, 4.798, 8.09], [7.397, 2.958, 13.891], [1.522, 1.25, 6.339], [5.402, 3.393, 7.833], [4.64, 0.647, 6.47], [2.664, 8.149, 12.393], [2.52, 8.545, 5.519], [4.216, 4.417, 9.887], [1.077, 5.396, 6.82], [4.889, 0.063, 9.566], [9.558, 6.74, 8.051], [8.636, 4.002, 6.933], [9.433, 1.169, 9.516], [3.603, 7.384, 11.313], [3.071, 0.876, 6.225], [10.462, 2.067, 8.692], [2.387, 5.175, 15.779], [10.219, 6.949, 11.12], [7.472, 6.953, 9.597], [5.696, 1.732, 16.028], [10.1, 5.349, 11.44], [8.09, 0.972, 11.753], [9.579, 8.322, 11.758], [1.519, 8.65, 13.439], [1.106, 8.886, 6.236], [5.218, 7.741, 11.156], [4.436, 5.568, 5.838], [0.708, 10.421, 5.776], [0.888, 2.876, 9.753], [4.964, 9.688, 5.836], [10.241, 6.297, 6.631], [1.336, 2.779, 5.733], [5.302, 0.656, 14.821], [4.796, 4.735, 11.362], [7.927, 8.347, 11.654], [4.15, 1.916, 12.102], [9.509, 0.746, 11.089], [3.743, 5.857, 11.863], [9.383, 4.871, 10.063], [2.011, 4.146, 6.366], [10.055, 9.708, 11.046], [1.316, 8.785, 7.863], [4.153, 4.334, 8.317], [2.576, 2.244, 11.804], [5.995, 3.208, 6.308], [0.04, 7.7, 5.853], [4.352, 5.691, 7.458], [0.899, 4.414, 11.757], [9.084, 5.065, 12.653], [7.597, 3.036, 6.203], [9.241, 5.176, 5.964], [3.31, 10.036, 9.572], [1.165, 2.852, 11.324], [6.707, 8.113, 10.522], [9.753, 3.099, 7.674], [6.174, 9.516, 9.759], [5.626, 4.54, 5.444], [3.855, 8.33, 7.758], [4.02, 8.399, 6.128], [4.667, 7.1, 5.392], [5.421, 1.825, 5.704], [1.115, 1.322, 7.884], [4.834, 1.11, 10.843], [2.792, 3.655, 7.719], [5.012, 0.698, 8.054], [2.661, 8.774, 8.78], [3.067, 4.83, 5.324], [4.771, 3.402, 12.272], [8.626, 5.834, 9.019], [4.423, 9.987, 15.49], [9.568, 0.542, 14.174], [2.127, 2.04, 23.675], [3.692, 8.097, 18.02], [3.8, 9.543, 19.517], [5.76, 8.39, 19.468], [7.377, 8.438, 23.248], [2.125, 5.852, 22.153], [0.377, 8.439, 23.251], [0.377, 3.188, 23.25], [7.377, 6.965, 21.86], [9.105, 0.316, 20.051], [0.376, 9.69, 21.666], [0.096, 1.734, 11.924], [0.377, 1.716, 21.86], [5.628, 7.293, 23.674], [0.377, 4.44, 21.668], [5.423, 6.87, 18.228], [9.125, 9.732, 23.621], [3.808, 0.504, 18.067], [2.112, 5.562, 20.002], [5.907, 7.255, 16.413], [9.126, 2.04, 23.674], [0.492, 8.036, 18.004], [3.877, 8.438, 23.251], [7.376, 1.715, 21.86], [5.63, 1.611, 18.274], [5.626, 5.852, 22.152], [8.654, 1.883, 16.184], [2.073, 0.305, 19.919], [7.33, 5.872, 18.156], [5.559, 0.34, 20.002], [2.126, 7.291, 23.676], [0.226, 0.392, 18.142], [5.626, 0.602, 22.15], [9.126, 7.291, 23.676], [8.904, 8.333, 19.325], [2.086, 8.298, 19.918], [3.874, 4.438, 21.669], [0.322, 9.459, 19.546], [7.376, 9.689, 21.664], [2.1, 6.909, 18.44], [3.875, 9.688, 21.667], [5.686, 3.007, 19.911], [2.124, 9.733, 23.624], [2.126, 0.603, 22.151], [0.377, 6.966, 21.861], [9.127, 0.603, 22.149], [5.626, 2.042, 23.675], [5.626, 4.484, 23.626], [2.541, 2.869, 16.456], [9.229, 5.575, 19.932], [7.376, 3.187, 23.251], [3.877, 1.716, 21.861], [0.623, 3.009, 14.612], [3.876, 6.964, 21.864], [7.374, 4.439, 21.667], [2.124, 4.482, 23.627], [7.358, 4.296, 19.533], [9.127, 5.852, 22.151], [9.056, 1.639, 18.125], [9.118, 3.067, 19.619], [7.351, 0.378, 18.084], [1.965, 1.494, 17.99], [3.943, 4.133, 19.618], [9.126, 4.481, 23.624], [7.218, 2.991, 17.926], [9.315, 6.774, 18.067], [5.627, 9.733, 23.623], [0.376, 4.156, 19.487], [7.378, 9.618, 19.617], [3.877, 3.187, 23.252], [8.333, 4.582, 15.976], [0.654, 1.152, 14.328], [2.155, 3.021, 19.461], [8.67, 7.208, 16.286], [6.935, 6.016, 14.004], [10.445, 8.319, 13.152], [5.546, 5.57, 19.987], [4.353, 3.14, 17.898], [6.646, 0.077, 14.187], [0.493, 5.457, 17.864], [1.926, 8.22, 14.954], [1.746, 10.299, 13.518], [2.684, 9.8, 15.397], [1.094, 3.93, 16.088], [7.363, 4.669, 12.978], [7.245, 6.172, 15.816], [5.624, 4.514, 15.906], [7.364, 3.086, 15.882], [0.297, 2.913, 17.676], [3.796, 5.524, 17.99], [3.94, 4.278, 16.443], [7.924, 1.135, 13.545], [1.544, 0.609, 15.987]]}, "structure_after_r2SCAN": {"cell_angstrom": [10.5, 10.5, 29.0], "elements": "O O O O O Si O Si O O O O Si O Si O Si O Si O O O O Si O Si Si Si O Si O O O Si O Si Si O Si Si O O Si O O Si O Si O O O O O O O Si Si O O O O Si O O O O O O Si O O Si O O O O Hf O Hf Hf Hf Hf O O O O O O O Hf O O O O O O Hf O Hf Hf O O O O O O Hf O O O O Hf O Hf O O O Hf O Hf O O O O Hf O O O O O Hf Hf Hf O O Hf Hf O O Hf O Hf Hf Hf O Ti O O O O O O O O O O Ga Ti Ti Ti O Ti O O Ti Ga O", "tags": "11101000101010011001111111101001000111111101001000110011101000000100001011211122222121222121112122121111212211212121222222112212221211111211211211111111111111111111111", "positions_angstrom": [[4.074, 1.17, 13.366], [2.671, 7.634, 9.979], [6.28, 5.103, 11.632], [7.817, 4.798, 8.09], [6.967, 3.166, 13.584], [1.522, 1.25, 6.339], [5.402, 3.393, 7.833], [4.64, 0.647, 6.47], [2.599, 8.145, 12.529], [2.52, 8.545, 5.519], [4.24, 4.496, 9.883], [1.077, 5.396, 6.82], [4.864, 0.069, 9.545], [9.558, 6.74, 8.051], [8.636, 4.002, 6.933], [9.409, 1.166, 9.501], [3.52, 7.421, 11.374], [3.071, 0.876, 6.225], [10.462, 2.067, 8.692], [1.559, 5.524, 15.073], [10.194, 7.024, 11.07], [7.432, 6.937, 9.602], [5.038, 2.24, 15.69], [10.019, 5.448, 11.476], [7.95, 1.02, 11.752], [9.507, 8.349, 11.773], [1.406, 8.7, 13.502], [1.106, 8.886, 6.236], [5.131, 7.761, 11.145], [4.436, 5.568, 5.838], [0.708, 10.421, 5.776], [0.789, 2.962, 9.745], [4.964, 9.688, 5.836], [10.241, 6.297, 6.631], [1.336, 2.779, 5.733], [4.93, 0.873, 14.7], [4.709, 4.766, 11.409], [7.867, 8.356, 11.633], [3.969, 1.933, 11.955], [9.366, 0.776, 11.079], [3.642, 5.887, 11.9], [9.279, 4.896, 10.154], [2.011, 4.146, 6.366], [9.955, 9.761, 11.114], [1.316, 8.785, 7.863], [4.153, 4.334, 8.317], [2.402, 2.221, 11.68], [5.995, 3.208, 6.308], [0.04, 7.7, 5.853], [4.352, 5.691, 7.458], [0.76, 4.443, 11.808], [9.022, 5.373, 12.758], [7.597, 3.036, 6.203], [9.241, 5.176, 5.964], [3.289, 10.05, 9.554], [1.008, 2.898, 11.314], [6.642, 8.097, 10.517], [9.753, 3.099, 7.674], [6.131, 9.516, 9.775], [5.626, 4.54, 5.444], [3.855, 8.33, 7.758], [4.02, 8.399, 6.128], [4.667, 7.1, 5.392], [5.421, 1.825, 5.704], [1.115, 1.322, 7.884], [4.77, 1.179, 10.754], [2.792, 3.655, 7.719], [5.012, 0.698, 8.054], [2.661, 8.774, 8.78], [3.067, 4.83, 5.324], [4.533, 3.405, 12.24], [8.626, 5.834, 9.019], [4.182, 10.318, 15.615], [9.279, 0.617, 14.2], [1.273, 2.698, 23.258], [2.753, 8.981, 17.406], [2.991, 10.246, 19.137], [4.865, 9.094, 18.897], [6.523, 9.095, 22.831], [1.271, 6.509, 21.736], [-0.477, 9.096, 22.834], [-0.477, 3.845, 22.833], [6.523, 7.622, 21.443], [8.273, 0.976, 19.647], [-0.478, 10.347, 21.249], [-0.061, 1.772, 11.916], [-0.477, 2.374, 21.444], [4.774, 7.95, 23.257], [-0.477, 5.097, 21.251], [4.568, 7.51, 17.713], [8.271, 10.389, 23.205], [3.06, 1.283, 17.812], [1.288, 6.252, 19.565], [4.908, 7.697, 15.859], [8.272, 2.698, 23.257], [-0.4, 8.743, 17.614], [3.023, 9.095, 22.835], [6.522, 2.372, 21.443], [4.852, 2.33, 17.911], [4.772, 6.509, 21.735], [7.953, 2.43, 15.799], [1.21, 0.961, 19.513], [6.452, 6.518, 17.704], [4.751, 1.004, 19.636], [1.272, 7.948, 23.26], [-0.624, 1.04, 17.717], [4.772, 1.26, 21.733], [8.272, 7.948, 23.259], [8.026, 9.002, 18.939], [1.3, 8.957, 19.448], [3.02, 5.095, 21.252], [-0.529, 10.127, 19.135], [6.522, 10.346, 21.248], [1.206, 7.592, 17.952], [3.021, 10.345, 21.25], [4.88, 3.693, 19.54], [1.27, 10.39, 23.208], [1.272, 1.26, 21.734], [-0.477, 7.623, 21.444], [8.273, 1.26, 21.732], [4.772, 2.699, 23.258], [4.772, 5.141, 23.21], [1.872, 3.378, 16.151], [8.342, 6.247, 19.528], [6.522, 3.844, 22.834], [3.023, 2.373, 21.445], [0.165, 3.021, 14.268], [3.022, 7.622, 21.447], [6.52, 5.096, 21.25], [1.27, 5.14, 23.21], [6.53, 4.965, 19.1], [8.273, 6.509, 21.735], [8.253, 2.306, 17.755], [8.329, 3.758, 19.214], [6.537, 1.088, 17.739], [1.152, 2.072, 17.592], [3.104, 4.854, 19.159], [8.272, 5.138, 23.207], [6.484, 3.69, 17.466], [8.453, 7.455, 17.695], [4.773, 10.39, 23.207], [-0.414, 4.83, 19.053], [6.518, 10.283, 19.214], [3.023, 3.844, 22.835], [7.329, 5.121, 15.056], [0.411, 1.096, 14.147], [1.371, 3.71, 19.015], [7.858, 7.807, 15.893], [6.541, 6.829, 13.522], [10.349, 8.274, 13.181], [4.679, 6.276, 19.529], [3.738, 3.983, 17.462], [6.398, 0.396, 14.31], [-0.372, 6.197, 17.525], [1.672, 8.342, 15.075], [1.484, 10.32, 13.432], [2.483, 9.779, 15.914], [0.372, 4.216, 15.5], [7.286, 5.134, 13.181], [6.428, 6.848, 15.262], [4.742, 4.971, 15.189], [6.524, 3.451, 15.372], [-0.483, 3.573, 17.232], [2.887, 6.283, 17.471], [3.142, 4.919, 15.905], [7.685, 1.352, 13.515], [1.261, 0.747, 15.894]]}, "run_times": ["melt and quench of 2 cells with the learned potential PET-MAD, 64 runs (167 atoms): 2,525 to 5,817 s each on 4 vCPUs (AMD EPYC, Intel Xeon).", "r²SCAN relaxation, 128 runs (167 atoms): 104 to 1,191 s each on 16 vCPUs (AMD EPYC, Intel Xeon).", "HSE06 single point, 4 runs (167 atoms): 773 to 1,158 s each on 16 vCPUs (Intel Xeon)."]}